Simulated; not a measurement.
{"molecule": "IrCp(vtms)(CO)", "what": "The cross section and rate for the ionisation of carbonyl(cyclopentadienyl)(vinyltrimethylsilane)iridium by electrons, with its polarisability, in the gas", "formula": "C11H17IrOSi", "ligands": {"Cp": "cyclopentadienyl", "vtms": "vinyltrimethylsilane", "CO": "carbonyl"}, "about": "Each species is calculated as one molecule in vacuum, in its lowest form found. Molecules are chosen to fill series, and some have never been made.", "series": ["The ions of IrCp(CO)L (L neutral), in the gas"], "method": {"structure": "The lowest form found of the neutral, a singlet, from starts that the learned potential OrbMol-v2 proposed. It was relaxed in ωB97X-D3(BJ), in PySCF.", "cross_section": "The binary-encounter-Bethe (BEB) model of Kim and Rudd (Phys. Rev. A 50, 3954), a formula with no fitted constant, on the binding and kinetic energies of Hartree–Fock orbitals from PySCF 2.15.1. Those are in def2-TZVP. The level with the largest share (98%) of the orbital that ωB97X-D3(BJ)'s ion lacks is moved to ωB97M-V's vertical ionisation energy, as is any that lies above that, and the others keep Hartree–Fock's energies, which are often too deep. The rates depend strongly on those levels, so they're rougher than the peak. It's the total over all the ions that a collision gives, but leaves out excitation followed by autoionisation. Orbitals of like energies are listed together. Atoms beyond Ne have that basis uncontracted, and SBKJC core potentials, after Huo and Kim (Chem. Phys. Lett. 319, 576). Ionisation from those cores is left out.", "on_G₀W₀'s_levels": "The same sum, on ωB97X-D3(BJ)'s orbitals in that basis, with their binding energies from PySCF's G₀W₀ (density-fitted, by analytic continuation), and with no level moved. Each estimates a band of the photoelectron spectrum, without spin–orbit coupling, though beyond about 20 eV a real band often breaks up into satellites. Levels that DFT puts deeper than 40 eV only keep DFT's energies, and are marked so. A level's make-up is Löwdin's, in the free atoms' orbitals.", "dipole_and_polarisability": "ωB97M-V without its VV10 term, in PySCF, with all electrons in x2c-TZVPPall and diffuse functions. The polarisability is the electronic part alone, from the dipole in small static fields."}, "checks_against_measurements": ["On 1 measured peak cross section of a transition metal's compound, BEB on Hartree–Fock's levels is off by 0.30 Å² (2.0%), but that is too few to judge. BEB on G₀W₀'s levels is off by 9.7%.", "The rates, and the cross sections away from the peak, aren't checked.", "On 23 measured first photoelectron bands of transition metals' compounds (mostly closed shells), G₀W₀ is off by a mean of 0.25 eV (2.6%) and at most 0.7 eV, which passes the limit of 5% that was set beforehand. Their deeper levels aren't checked.", "On 16 measured polarisabilities (of hydrides, halides, three metallocenes and OsO4), ωB97M-V is off by a mean of 0.31 Å³ (3.6%), which passes the limit of 6% that was set beforehand, as do its trends. It had no case like this one, so this counts as unchecked."], "vertical_ionisation_energy_eV": {"ωB97M-V": 7.51, "PBE0-D3(BJ)": 7.42, "r²SCAN-D4": 7.37, "B2GP-PLYP-D3(BJ)": 7.53}, "Hartree–Fock_orbitals_[binding_eV,kinetic_eV,electrons]": [[7.7, 35.9, 2, "moved to the ionisation energy"], [9.6, 42.6, 2], [10.0, 46.1, 2], [10.5, 43.6, 2], [10.8, 48.6, 2], [11.4, 36.4, 4], [11.7, 35.6, 2], [12.1, 33.5, 4], [14.4, 27.3, 6], [14.6, 26.6, 2], [15.1, 31.0, 10], [15.7, 25.0, 2], [15.9, 33.0, 4], [16.4, 39.5, 2], [16.8, 36.2, 2], [16.9, 47.7, 2], [17.5, 28.9, 2], [18.3, 50.6, 2], [20.1, 27.2, 2], [20.8, 36.2, 4], [21.5, 38.3, 2], [21.6, 56.7, 2], [24.9, 32.9, 4], [26.0, 30.0, 2], [27.0, 41.0, 4], [27.7, 36.0, 2], [32.7, 37.8, 2], [40.1, 76.8, 2], [66.5, 59.9, 6], [114.0, 45.7, 2], [306.0, 435.9, 22], [561.1, 794.4, 2]], "BEB_cross_section_Å²": {"8 eV": 0.116, "10 eV": 0.662, "12 eV": 1.95, "15 eV": 5.09, "20 eV": 12.4, "30 eV": 23.5, "50 eV": 33.0, "70 eV": 35.0, "100 eV": 34.3, "200 eV": 27.3, "500 eV": 16.1, "1000 eV": 9.79}, "its_peak": {"eV": 76, "Å²": 35.1}, "BEB_rate_coefficient_for_Maxwellian_electrons_m³_per_s": {"kT = 2 eV": {"value": 1.2e-15, "with_the_methods'_highest_and_lowest_ionisation_energies": [1.2e-15, 1.2e-15]}, "kT = 3 eV": {"value": 7.9e-15, "with_the_methods'_highest_and_lowest_ionisation_energies": [7.9e-15, 8.1e-15]}, "kT = 5 eV": {"value": 4.7e-14, "with_the_methods'_highest_and_lowest_ionisation_energies": [4.7e-14, 4.8e-14]}, "kT = 10 eV": {"value": 2.4e-13, "with_the_methods'_highest_and_lowest_ionisation_energies": [2.4e-13, 2.4e-13]}}, "on_G₀W₀'s_levels": {"G₀W₀_levels_[binding_eV,kinetic_eV,electrons,make-up]": [[7.5, 39.8, 2, "68% C 2p, 20% Ir 5d"], [8.0, 51.7, 2, "73% Ir 5d"], [8.8, 46.4, 2, "47% Ir 5d, 37% C 2p"], [9.4, 41.9, 2, "51% C 2p, 38% Ir 5d"], [9.4, 46.0, 2, "42% Ir 5d, 42% C 2p"], [10.6, 31.8, 4, "67% C 2p"], [10.7, 41.1, 2, "54% C 2p, 36% Ir 5d"], [10.8, 36.1, 2, "48% C 2p, 22% Ir 5d"], [11.2, 34.5, 2, "70% C 2p"], [13.4, 28.3, 6, "59% C 2p, 36% H 1s"], [13.6, 27.3, 2, "61% C 2p, 35% H 1s"], [13.7, 34.2, 6, "71% C 2p"], [13.9, 30.9, 2, "66% C 2p, 27% H 1s"], [14.1, 27.2, 2, "63% C 2p, 31% H 1s"], [14.4, 29.4, 4, "62% C 2p, 23% H 1s"], [14.5, 34.9, 2, "63% C 2p, 25% H 1s"], [14.7, 42.7, 2, "46% C 2p, 37% O 2p"], [14.9, 48.9, 2, "53% O 2p, 36% C 2p"], [15.1, 30.9, 2, "60% C 2p"], [15.7, 37.8, 2, "45% C 2p"], [15.9, 44.0, 2, "40% C 2p, 29% O 2p"], [18.0, 29.2, 2, "51% C 2p, 27% H 1s"], [18.4, 39.0, 4, "44% C 2p, 26% C 2s"], [18.4, 52.1, 2, "29% C 2s, 23% C 2p"], [18.8, 34.2, 2, "35% C 2s, 27% H 1s"], [21.9, 33.7, 4, "51% C 2s, 37% H 1s"], [22.6, 30.6, 2, "49% C 2s, 31% H 1s"], [23.0, 41.7, 4, "55% C 2s, 29% C 2p"], [23.5, 36.5, 2, "60% C 2s"], [27.5, 38.4, 2, "61% C 2s, 26% C 2p"], [33.6, 78.0, 2, "57% O 2s"], [59.7, 60.4, 6, "98% Ir 5p", "DFT's"], [102.8, 46.7, 2, "95% Ir 5s", "DFT's"], [280.0, 435.5, 22, "99% C 1s", "DFT's"], [524.4, 793.7, 2, "100% O 1s", "DFT's"]], "BEB_cross_section_Å²": {"8 eV": 0.111, "10 eV": 1.22, "12 eV": 3.41, "15 eV": 7.83, "20 eV": 16.9, "30 eV": 29.7, "50 eV": 39.6, "70 eV": 41.4, "100 eV": 39.9, "200 eV": 31.4, "500 eV": 18.3, "1000 eV": 11.1}, "its_peak": {"eV": 71, "Å²": 41.4}, "BEB_rate_coefficient_for_Maxwellian_electrons_m³_per_s": {"kT = 2 eV": 1.8e-15, "kT = 3 eV": 1.2e-14, "kT = 5 eV": 6.6e-14, "kT = 10 eV": 3.1e-13}, "agreement": "Its first level, at 7.50 eV, is 1% below ωB97M-V's vertical ionisation energy without its spin–orbit shift. Its peak is 18% above that on Hartree–Fock's levels, and its rate at kT = 3 eV is 49% above theirs."}, "in_ωB97M-V": {"dipole_moment_D": 2.53, "mean_polarisability_Å³": 27.7}, "atoms_in_ωB97X-D3(BJ)_Å": "Ir 0.000 0.000 0.000; C 1.154 -0.224 1.874; C 1.528 1.028 1.293; C 0.347 1.837 1.254; C -0.721 1.116 1.883; C -0.233 -0.157 2.267; H 1.820 -1.068 2.048; H 2.519 1.309 0.942; H 0.283 2.851 0.860; H -1.737 1.478 2.027; H -0.797 -0.940 2.770; C -0.148 0.910 -1.893; C -1.451 0.425 -1.502; Si -2.902 1.517 -1.099; C -2.399 3.208 -0.453; C -4.046 0.655 0.109; C -3.846 1.796 -2.700; H 0.397 0.418 -2.705; H 0.062 1.985 -1.833; H -1.786 -0.485 -2.019; H -2.079 3.205 0.598; H -3.262 3.889 -0.530; H -1.586 3.641 -1.058; H -3.544 0.415 1.057; H -4.400 -0.295 -0.324; H -4.932 1.273 0.330; H -4.159 0.838 -3.146; H -3.219 2.320 -3.439; H -4.752 2.402 -2.532; C 0.231 -1.643 -0.788; O 0.386 -2.669 -1.290", "run_times": ["ωB97X-D3(BJ) relaxations of a neutral species, with its vibrations, and its single points in four functionals and with spin–orbit coupling, and its ions at that structure, its Hartree–Fock orbitals and its dipole in small fields, in PySCF (31 atoms): 3,952 s on 16 vCPUs (AMD EPYC).", "ωB97X-D3(BJ) single points of a neutral and its cation, with the neutral's Hartree–Fock orbitals and G0W0 levels, in PySCF (31 atoms): 624 s on 32 vCPUs (AMD EPYC)."]}